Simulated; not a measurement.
{"formula": "Rh3In2S2", "space_group": "R-3m", "property": "optical response and colour of a metal", "method": {"name": "r²SCAN", "program": "dft", "known_error": "In our tests on 21 metals, its reflectance near 633 nm missed the measured one by 4 percentage points in the median, but by 19 to 28 in copper, TiN and AuAl₂, and in an earlier test by 38 in VN."}, "notes": ["The spectrum is that of independent particles, without local fields or spin–orbit coupling. The free electrons' damping isn't calculated, but taken as 0.1 eV. The transitions between bands are smeared by 0.1 eV, and their lifetimes, which would smooth peaks and dips, are left out.", "A reflectance is a flat surface's at normal incidence, and the colour is that of its mirror reflection in daylight. They and ε are means over polarisations. The film is free-standing and has that mean ε, and the sunlight is AM1.5G. The sphere is far smaller than the wavelength, and a value for a range is a mean over photon energy. The dip is the lowest clear local minimum from 390 to 750 nm, and its place is only rough.", "The lowest plasmon is taken as the first energy at which ε₁ rises through zero with an ε₂ under 2, or under 5 if that zero is sharp. The strongest peak of energy loss can lie far higher. Over 8 eV ε₁ often grazes zero, so the plasmon can be many eV wide, and another zero could have counted. Its energy hasn't been tested against measurement."], "values": {"unscreened_plasma_energy_of_free_electrons_eV": 3.05, "polarisation_of_plasmon_and_onset": "none, as they are those of the mean ε", "lowest_plasmon_eV": 14.35, "interband_onset_eV": null, "reflectance_percent": {"450 nm": 42, "550 nm": 46, "633 nm": 52, "650 nm": 53}, "permittivity_at_633_nm": {"ε1": -0.8, "ε2": 17}, "dip_in_reflectance": {"wavelength_nm": 400, "reflectance_percent": 37}, "interband_ε2": {"0.5 eV": 13, "0.75 eV": 10, "1 eV": 22, "1.25 eV": 26, "1.5 eV": 20, "2 eV": 16, "3 eV": 9.3, "5 eV": 8.3}, "plasmonic_quality_−ε1/ε2_at_633_nm": 0.05, "colour_CIELAB": {"L*": 73, "a*": 3, "b*": 5, "C*": 6}, "sunlight_absorbed_by_an_opaque_piece_percent": 52, "daylight_through_a_10_nm_film_percent": 33, "width_of_hyperbolic_range_eV": 0.0, "absorption_of_a_small_sphere_in_water_um2_per_um3": {"400 to 700 nm": 16, "700 to 1350 nm": 4.1}, "mean_interband_ε2_from_800_to_2500_nm": 18}, "structure": {"cell": {"a": 5.632, "c": 13.608}, "sites": [["Rh", "9d", 0.5, 0, 0.5], ["In", "3a", 0, 0, 0], ["In", "3b", 0, 0, 0.5], ["S", "6c", 0, 0, 0.2851]], "relaxed_in": "r²SCAN", "starting_structure": "a calculated one from the Materials Project"}, "ground_state": {"method": "r²SCAN", "program": "dft", "energy_above_hull_meV_per_atom": 0, "magnetic_order": "none"}, "notes_on_the_results": {"notes": ["The free electrons' plasma energy is 3.05 eV (3.1 across c and 3.0 along c). The mean ε₁ first rises through zero at 0.60 eV, but with an ε₂ of 14 that is too damped to count as a plasmon. The lowest zero that is sharp, or has little loss, is the plasmon at 14.35 eV.", "Up to 8 eV, the mean ε₂ of the transitions between bands has local peaks of 26 at 1.2 eV and 11 at 3.6 eV. It is already over 1 at 0.3 eV, the lowest energy that is looked at, so no onset is given. A clear window, in which it stays under 1 just above the plasmon, is looked for only where the plasmon lies under 5 eV.", "At 633 nm, by axis, ε is −4.5 + 20i across c and 6.6 + 12i along c. Depending on the polarisation, it reflects 58% across c and 40% along c, a contrast of 18 points.", "The absorption of a small sphere of it in water has no strong, clear peak between 0.5 and 5 eV, but rises to 59 μm² per μm³ by 5 eV. The sphere's plasmon needs ε₁ near −3.5 and a small ε₂.", "From 1.75 eV to 2.85 eV, ε₁ is negative for one polarisation and positive for another, and that is the widest of several such stretches. But to count as hyperbolic it has to be larger in size than ε₂ in both, and no such range is 0.05 eV wide. Within that stretch it comes nearest at 1.96 eV, where ε is −4.5 + 20i across c and 6.6 + 12i along c."]}, "run_times": {"this_property": ["r²SCAN single point with independent-particle optics (7 atoms, 8×8×8 k-mesh, 53 empty bands): 14 min on 4 vCPUs (AMD EPYC)."]}}